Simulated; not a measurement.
{"formula": "Ta2VO6", "space_group": "P4_2/mnm", "property": "infrared spectrum", "method": {"name": "r²SCAN+U (U = 1 eV on V), from the harmonic vibrations at Γ and the Born charges, with those charges from Berry phases, and with the electronic permittivity in HSE06", "program": "dft", "known_error": "In our tests of r²SCAN on 200 measured infrared and Raman lines of 41 crystals, half of the frequencies were within 1.6% and nine in ten within 7%, soft ones worst, but no intensity was compared with a measurement; none of those tests was on a magnet."}, "notes": ["In our tests HSE06's electronic permittivity was 5% below the measured one in MnO, and 7 to 25% below PBEsol+U's in four oxides.", "By symmetry, the optical modes are 4A1g + 2B1g + 4B2g + 6Eg, seen in Raman spectra alone; 4A2u + 8Eu, seen in infrared spectra alone; and A1u + 2A2g + 5B1u + B2u, seen in neither.", "The magnetic order has less symmetry than the atoms, and the modes are averaged over its domains, so any splitting that it causes is left out.", "The lines are at their harmonic, transverse frequencies. Stability away from Γ wasn't calculated. Intensities are areas, averaged over directions and for a mole of the formula as it's written. A relative one has the largest as 100, and is null where symmetry forbids the line. Brackets give the direction of the field that is absorbed. Only the main shares of the kinetic energy are given. A line with no motion named may still stretch bonds.", "The values leave out spin–orbit coupling.", "The remaining notes are on the crystal's structure and ground state.", "In our tests on oxides, the gap in r²SCAN with a U missed measured ones by 0.5 eV on average, and was about as often too wide as too narrow.", "r²SCAN+U can choose the wrong magnetic order, or give one to a crystal that really has none."], "caution": "Some of these results are doubtful; see the notes after them.", "structure": {"cell": {"a": 4.778, "c": 9.149}, "sites": [["Ta", "4e", 0, 0, 0.3306], ["V", "2a", 0, 0, 0], ["O", "4f", 0.313, 0.313, 0], ["O", "8j", 0.2951, 0.2951, 0.3233]], "relaxed_in": "r²SCAN+U (U = 1 eV on V)", "starting_structure": "a measured one from the Crystallography Open Database"}, "values": {"infrared_active_lines": 12, "strongest_line_cm-1": 581, "its_intensity_km_per_mol": 2805, "total_intensity_km_per_mol": 13042, "highest_polar_longitudinal_frequency_cm-1": 829, "lines": [{"frequency_cm-1": 42, "symmetry": "Eg", "relative_intensity": null, "raman_active": true, "kinetic_energy": "Ta 99%"}, {"frequency_cm-1": 126, "symmetry": "B1u", "relative_intensity": null, "raman_active": false, "kinetic_energy": "Ta 85%"}, {"frequency_cm-1": 136, "symmetry": "B1g", "relative_intensity": null, "raman_active": true, "kinetic_energy": "O 100%"}, {"frequency_cm-1": 151, "symmetry": "Eu (⊥ c)", "relative_intensity": 0, "raman_active": false, "kinetic_energy": "Ta 56%, V 33%"}, {"frequency_cm-1": 189, "symmetry": "Eg", "relative_intensity": null, "raman_active": true, "kinetic_energy": "Ta 89%"}, {"frequency_cm-1": 207, "symmetry": "A1u", "relative_intensity": null, "raman_active": false, "kinetic_energy": "O 100%"}, {"frequency_cm-1": 210, "symmetry": "B2g", "relative_intensity": null, "raman_active": true, "kinetic_energy": "Ta 85%, O 15%"}, {"frequency_cm-1": 211, "symmetry": "Eu (⊥ c)", "relative_intensity": 66, "raman_active": false, "kinetic_energy": "O 36%, V 34%, Ta 30%"}, {"frequency_cm-1": 219, "symmetry": "A2g", "relative_intensity": null, "raman_active": false, "kinetic_energy": "O 100%"}, {"frequency_cm-1": 237, "symmetry": "A1g", "relative_intensity": null, "raman_active": true, "kinetic_energy": "Ta 98%"}, {"frequency_cm-1": 240, "symmetry": "Eg", "relative_intensity": null, "raman_active": true, "kinetic_energy": "O 93%"}, {"frequency_cm-1": 240, "symmetry": "A2u (∥ c)", "relative_intensity": 78, "raman_active": false, "kinetic_energy": "V 37%, O 35%, Ta 28%"}, {"frequency_cm-1": 260, "symmetry": "B1u", "relative_intensity": null, "raman_active": false, "kinetic_energy": "V 82%"}, {"frequency_cm-1": 276, "symmetry": "Eu (⊥ c)", "relative_intensity": 26, "raman_active": false, "kinetic_energy": "V 54%, O 31%"}, {"frequency_cm-1": 284, "symmetry": "Eu (⊥ c)", "relative_intensity": 13, "raman_active": false, "kinetic_energy": "V 43%, O 40%, Ta 17%"}, {"frequency_cm-1": 307, "symmetry": "Eu (⊥ c)", "relative_intensity": 6, "raman_active": false, "kinetic_energy": "O 82%, V 17%"}, {"frequency_cm-1": 311, "symmetry": "A2u (∥ c)", "relative_intensity": 78, "raman_active": false, "kinetic_energy": "V 52%, O 47%"}, {"frequency_cm-1": 316, "symmetry": "B1g", "relative_intensity": null, "raman_active": true, "kinetic_energy": "O 100%"}, {"frequency_cm-1": 397, "symmetry": "B2u", "relative_intensity": null, "raman_active": false, "kinetic_energy": "O 100%"}, {"frequency_cm-1": 420, "symmetry": "B1u", "relative_intensity": null, "raman_active": false, "kinetic_energy": "O 90%"}, {"frequency_cm-1": 422, "symmetry": "A2g", "relative_intensity": null, "raman_active": false, "kinetic_energy": "O 100%"}, {"frequency_cm-1": 430, "symmetry": "Eg", "relative_intensity": null, "raman_active": true, "kinetic_energy": "O 97%", "motion": "stretches Ta–O"}, {"frequency_cm-1": 442, "symmetry": "Eu (⊥ c)", "relative_intensity": 0, "raman_active": false, "kinetic_energy": "O 91%"}, {"frequency_cm-1": 447, "symmetry": "Eg", "relative_intensity": null, "raman_active": true, "kinetic_energy": "O 98%", "motion": "stretches Ta–O"}, {"frequency_cm-1": 468, "symmetry": "A1g", "relative_intensity": null, "raman_active": true, "kinetic_energy": "O 98%"}, {"frequency_cm-1": 509, "symmetry": "Eu (⊥ c)", "relative_intensity": 89, "raman_active": false, "kinetic_energy": "O 92%", "motion": "stretches Ta–O"}, {"frequency_cm-1": 515, "symmetry": "B2g", "relative_intensity": null, "raman_active": true, "kinetic_energy": "O 90%"}, {"frequency_cm-1": 530, "symmetry": "A2u (∥ c)", "relative_intensity": 8, "raman_active": false, "kinetic_energy": "O 99%", "motion": "stretches Ta–O"}, {"frequency_cm-1": 578, "symmetry": "Eg", "relative_intensity": null, "raman_active": true, "kinetic_energy": "O 100%", "motion": "stretches Ta–O"}, {"frequency_cm-1": 581, "symmetry": "Eu (⊥ c)", "relative_intensity": 100, "raman_active": false, "kinetic_energy": "O 98%", "motion": "stretches Ta–O"}, {"frequency_cm-1": 604, "symmetry": "B1u", "relative_intensity": null, "raman_active": false, "kinetic_energy": "O 100%", "motion": "stretches Ta–O"}, {"frequency_cm-1": 623, "symmetry": "A1g", "relative_intensity": null, "raman_active": true, "kinetic_energy": "O 100%", "motion": "stretches Ta–O"}, {"frequency_cm-1": 651, "symmetry": "B1u", "relative_intensity": null, "raman_active": false, "kinetic_energy": "O 96%", "motion": "stretches Ta–O"}, {"frequency_cm-1": 677, "symmetry": "B2g", "relative_intensity": null, "raman_active": true, "kinetic_energy": "O 96%", "motion": "stretches Ta–O"}, {"frequency_cm-1": 685, "symmetry": "A1g", "relative_intensity": null, "raman_active": true, "kinetic_energy": "O 99%", "motion": "stretches Ta–O"}, {"frequency_cm-1": 829, "symmetry": "A2u (∥ c)", "relative_intensity": 0, "raman_active": false, "kinetic_energy": "O 100%", "motion": "stretches Ta–O"}, {"frequency_cm-1": 850, "symmetry": "B2g", "relative_intensity": null, "raman_active": true, "kinetic_energy": "O 99%", "motion": "stretches Ta–O"}]}, "ground_state": {"method": "r²SCAN+U", "program": "dft", "energy_above_hull_meV_per_atom": 0, "magnetic_order": "antiferromagnetic"}, "notes_on_the_results": {"notes": ["The second strongest line, at 509 cm⁻¹, is 89% as strong as the strongest, so a small error could make them change places.", "The Born charges, as means over directions and each element's atoms, are 7.58 for Ta, 1.47 for V and −2.77 for O.", "The remaining notes are on the crystal's structure and ground state.", "Its volume ends 5% larger than in the measured structure from which it began, which is beyond the usual error.", "The lowest calculated mixture of competing phases rests on the fitted energy of V, with which that metal's compounds are usually off by 0.1 eV for each of its atoms, and seldom by over 0.3. Alloys and other metal-rich compounds of V are left out in r²SCAN+U, and one of them might lower the mixture."]}, "run_times": {"this_property": ["r²SCAN+U finite-difference Γ-point phonons with their ground state (36 atoms, 60 k-points, spin-polarised): 52 min on 16 vCPUs (AMD EPYC).", "r²SCAN+U single point with Berry-phase polarisation, 31 runs (36 atoms, 128 k-points, spin-polarised): 3.8 to 10 min each on 16 vCPUs, summing to 3.2 h.", "HSE06 single point (36 atoms, 24 k-points, spin-polarised): 12 min on 16 vCPUs (Intel Xeon).", "HSE06 DFPT permittivity and Born charges with their ground state (36 atoms, 24 k-points, spin-polarised): 56 min on 32 vCPUs (AMD EPYC).", "Together these used 99 vCPU-hours."]}}